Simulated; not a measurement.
{"subject": "A step of wet etching: the Si–N bond of Si(CH₃)₃–NHSiH₃, attacked in water by HF with H₃PO₄, with 3 further water molecules", "context": "The cluster is a free molecule that stands for one site of SiCN, with no lattice to hold it. The etchant is met in hot phosphoric acid with a fluoride. Clusters and etchants are crossed systematically, so this needn't be a workable etch, and one step's rate isn't a film's etch rate.", "cluster_smiles": "C[Si:1](C)(C)[NH:2][SiH3]", "etchant_smiles": "[FH:3].OP(O)(O)=O", "numbered_atoms": "1 is the centre, 2 leaves it, and 3 or an atom like it attacks. Protons on N, O, S and halogens are free to move, so the names are of the starting forms.", "total_charge": 0, "method": {"search": "A learned potential (OrbMol-v2), with a correction for the solvent that we fitted to DFT, searched at random for the complexes, intermediates and saddles, with protons passing directly or by way of the other molecules. It kept only paths on which the named etchant breaks the named bond, though a water may bind the centre too, and which leave the cluster's other bonds whole. So an attack by another of the molecules, on another bond or on a capping group may be faster. Most of that search ran on a quicker network that we taught to copy the potential, which then refined the lowest. All structures are closed shells, so no path by way of radicals, or of the solid's own electrons and holes, was searched.", "structures_and_vibrations": "B3LYP-D4 in PySCF, in a C-PCM continuum of water with SMD's radii (but at least 2 Å for metals), then converged the lowest candidates, followed each saddle downhill to both its ends by relaxations in short steps, and gave the vibrations, by differences of its forces. Its basis is def2-SVP on H to F, and def2-TZVP on heavier atoms without the main groups' f functions, with diffuse functions on N, chalcogens and halogens. Every structure, vibration and energy here is from DFT or beyond. ", "energies": "Final energies are single points by PySCF, in the def2-TZVPD basis with density fitting, in SMD's continuum of water at 25 °C, with SMD18's radii for Br and I and at least 2 Å for each metal. Elements past Kr have def2's scalar-relativistic core potentials, and there is no other relativity, no spin–orbit coupling and no counterpoise correction. The second continuum is C-PCM, with 1.2 times the van der Waals radii (1.32 Å for H, and at least 2.4 Å for metals) and no surface tensions. The values in a vacuum are on the same structures. There most ions with two or more negative charges don't bind their last electrons, which only the basis holds in. CCSD(T) is a composite estimate of its basis limit in a vacuum, with ωB97M-V's solvation energy added: Hartree–Fock in quadruple zeta, MP2's correlation extrapolated from triple and quadruple zeta (both by PySCF), and Psi4's DLPNO-CCSD(T) less its local MP2 in triple zeta, with its normal cut-offs, but for a tight one on pairs and looser ones on triples. The bases are jun-cc-pV(n+d)Z for H, B to F and Al to Cl, cc-pwCVnZ for the d block, and aug-cc-pwCVnZ less its highest diffuse shell for the heavier p block, with core potentials from Cu on. The d block's outer cores and the heavier p block's d shells are correlated, and other cores are frozen. On 14 small reactions of ours, the local approximation was 0.014 eV (0.6% of their mean size) from canonical CCSD(T) on average, and at most 0.04 eV (3%), and bound every complex a little too weakly.", "charges_and_bond_orders": "Charges, Wiberg's bond orders (both in intrinsic atomic orbitals) and frontier levels are ωB97M-V's in SMD. Atoms are numbered by their lines in that point's own structure, and angles are in degrees.", "free_energies": "A free energy adds to each method's energy the zero-point and thermal terms of a rigid rotor and harmonic oscillator, with Grimme's free-rotor entropy for soft modes, at 1 mol/L. Each state is the lowest arrangement that was found for it, with no symmetry number or entropy of conformers, so values are for one bond. Changes of conformer and of hydrogen bonds, the moves of protons away from an intermediate's centre or within the reactants' and products' complexes, and a metal's uptake of water are all taken to be fast.", "barriers_and_rates": "The barrier is the largest rise in free energy along the path, from the separate reactants, their complex, or any intermediate that is reached before that rise's top. B3LYP-D4, with estimated thermal terms, judges which minima off the path are so reached. But where such a minimum seemed deep enough to raise the barrier, and its way in lay within about 30 kJ/mol of that top, ωB97M-V at 25 °C settles it for all methods. Every method's barrier is along the path that is lowest by ωB97M-V, which needn't be its own lowest. Rates are Eyring's, with no tunnelling or recrossing. The continuum is that of pure water at 25 °C at every temperature, which is a rough stand-in for a hot or concentrated bath, and its own entropy is counted in the energy. Bringing molecules together costs a gas's entropy here, so a barrier from the separate reactants probably grows too fast with temperature, by roughly 15 kJ/mol in 100 K, and these rates give no reliable activation energy."}, "known_errors": "These calculations missed their check against measurements, in every method. On 31 measured rates of molecules in water, ωB97M-V's barriers are 13 kJ/mol (17%) off on average, which is over a hundredfold in rate. It orders 49 of 53 clearly different pairs of molecules' rates rightly, but its differences are about as far off as the measured ones are large. Against 19 etch rates of Si, Ge and their compounds, each taken as one site's barrier, it's 27 kJ/mol (30%) off, and orders only 16 of 21 clear pairs rightly, so it doesn't predict selectivities. Its 22 activation energies are 30 kJ/mol (51%) too low on average. No molecule tested an oxidation, fluoride's attack on Si, or any bond of Si or Ge but Si–O, and nothing tested HfO₂, ZrO₂, a low-k film or any III–V compound but AlN. For Si–N bonds, ωB97M-V's barriers are 38 kJ/mol (40%) too low on average against six etch rates of silicon nitride, and they wrongly make it faster than silica in dilute HF. In our own tests, three new searches in place of the one, with an earlier and less thorough way of following them up, moved 102 barriers by 4 kJ/mol (6%) on average, 13 of them by over 10, and by at most 26. Converging and vibrating the structures again in a triple-zeta basis on every atom moved 21 smaller cases' barriers by 1.2 kJ/mol (1.4%) on average, and by at most 4. The forces leave out the grid's response. Adding it, on a finer grid, moved 34 structures' free energies by 0.3 kJ/mol on average (0.4% of a typical barrier), and by at most 3.", "separate_reactants": {"about": "The zero of every level is the cluster alone at 1 mol/L, and the etchant together with its waters at 1 mol/L, each in the continuum. That leaves out the coming together of HF and H₃PO₄ from a dilute bath, whose free energy is +3 kJ/mol by ωB97M-V at 1 mol/L, from three waters round each.", "cluster": {"centre": "Si2", "centre's_charge": 1.53, "centre's_neighbours": [{"atoms": "Si2–N5", "group": "NH(Si), which leaves", "length_ang": 1.749, "bond_order": 0.78, "charge": -1.18, "hydrogen_bonds_accepted": 0}, {"atoms": "Si2–C1", "group": "CH₃", "length_ang": 1.871, "bond_order": 0.82, "charge": -0.91, "angle_from_the_leaving_atom": 110}, {"atoms": "Si2–C3", "group": "CH₃", "length_ang": 1.872, "bond_order": 0.82, "charge": -0.91, "angle_from_the_leaving_atom": 110}, {"atoms": "Si2–C4", "group": "CH₃", "length_ang": 1.87, "bond_order": 0.84, "charge": -0.91, "angle_from_the_leaving_atom": 107}], "highest_filled_eV": -9.234, "lowest_empty_eV": 1.017}, "etchant_with_its_waters": {"molecules": "H₃PO₄ + HF + 3 H₂O", "highest_filled_eV": -11.449}}, "mechanism": "direct: no adduct of the new group was found to lie on the path", "lowest_path_found": [{"point": "the reactants' complex", "molecules": "Si₂C₃H₁₄N⁺ + H₂PO₄⁻ + HF + 3 H₂O", "free_energy_at_25_C_kJ_per_mol": {"ωB97M-V": 4.5, "PBE0-D3(BJ)": -3.4, "r²SCAN-D4": 0.4, "LC-ωPBE-D3(BJ)": -1.9, "ωB97M-V in C-PCM": 9.1}, "energy_without_thermal_terms_by_ωB97M-V_kJ_per_mol": -57.1, "centre": "Si2", "centre's_charge": 1.51, "centre's_neighbours": [{"atoms": "Si2–N5", "group": "NH₂(Si), which leaves", "length_ang": 1.857, "bond_order": 0.6, "charge": -0.95, "hydrogen_bonds_accepted": 0}, {"atoms": "Si2–C1", "group": "CH₃", "length_ang": 1.854, "bond_order": 0.88, "charge": -0.89, "angle_from_the_leaving_atom": 105}, {"atoms": "Si2–C3", "group": "CH₃", "length_ang": 1.856, "bond_order": 0.88, "charge": -0.9, "angle_from_the_leaving_atom": 106}, {"atoms": "Si2–C4", "group": "CH₃", "length_ang": 1.854, "bond_order": 0.88, "charge": -0.89, "angle_from_the_leaving_atom": 104}]}, {"point": "saddle 1", "what": "Between the two ends of its descents, Si2–F7 forms, Si2–N5 breaks and H29 moves from F7 to O10.", "unstable_mode_per_cm": "67i", "that_mode_mostly_changes": ["Si2–F7"], "free_energy_at_25_C_kJ_per_mol": {"ωB97M-V": 34.0, "PBE0-D3(BJ)": 36.3, "r²SCAN-D4": 32.6, "LC-ωPBE-D3(BJ)": 32.6, "ωB97M-V in C-PCM": 51.4}, "energy_without_thermal_terms_by_ωB97M-V_kJ_per_mol": -35.4, "centre": "Si2", "centre's_charge": 1.49, "centre's_neighbours": [{"atoms": "Si2–N5", "group": "NH₂(Si), which leaves", "length_ang": 1.941, "bond_order": 0.52, "charge": -0.92, "hydrogen_bonds_accepted": 0}, {"atoms": "Si2–C1", "group": "CH₃", "length_ang": 1.857, "bond_order": 0.89, "charge": -0.89, "angle_from_the_leaving_atom": 98}, {"atoms": "Si2–C3", "group": "CH₃", "length_ang": 1.862, "bond_order": 0.88, "charge": -0.88, "angle_from_the_leaving_atom": 99}, {"atoms": "Si2–C4", "group": "CH₃", "length_ang": 1.86, "bond_order": 0.88, "charge": -0.88, "angle_from_the_leaving_atom": 98}, {"atoms": "Si2–F7", "group": "F", "length_ang": 2.598, "bond_order": 0.1, "charge": -0.65, "hydrogen_bonds_accepted": 2, "angle_from_the_leaving_atom": 178}], "other_changing_bonds": [{"atoms": "F7–H29", "length_ang": 1.327, "bond_order": 0.26}, {"atoms": "O10–H29", "length_ang": 1.074, "bond_order": 0.57}]}, {"point": "the products' complex", "molecules": "SiC₃H₉F + H₂PO₄⁻ + SiH₆N⁺ + 3 H₂O", "free_energy_at_25_C_kJ_per_mol": {"ωB97M-V": -48.3, "PBE0-D3(BJ)": -46.5, "r²SCAN-D4": -51.2, "LC-ωPBE-D3(BJ)": -47.2, "ωB97M-V in C-PCM": -36.9}, "energy_without_thermal_terms_by_ωB97M-V_kJ_per_mol": -109.6, "centre": "Si2", "centre's_charge": 1.64, "centre's_neighbours": [{"atoms": "Si2–N5", "group": "NH₃(Si), which leaves", "length_ang": 4.276, "bond_order": 0, "charge": -0.8, "hydrogen_bonds_accepted": 0}, {"atoms": "Si2–C1", "group": "CH₃", "length_ang": 1.855, "bond_order": 0.85, "charge": -0.92}, {"atoms": "Si2–C3", "group": "CH₃", "length_ang": 1.855, "bond_order": 0.84, "charge": -0.92}, {"atoms": "Si2–C4", "group": "CH₃", "length_ang": 1.857, "bond_order": 0.84, "charge": -0.91}, {"atoms": "Si2–F7", "group": "F", "length_ang": 1.669, "bond_order": 0.57, "charge": -0.57, "hydrogen_bonds_accepted": 1}], "imaginary_modes_counted_as_real_per_cm": ["4i"]}], "barrier": {"at_25_C_kJ_per_mol": {"ωB97M-V": 34.0, "PBE0-D3(BJ)": 39.7, "r²SCAN-D4": 32.6, "LC-ωPBE-D3(BJ)": 34.5, "ωB97M-V in C-PCM": 51.4}, "range_over_the_methods_kJ_per_mol": 18.8, "that_range_as_percent_of_ωB97M-V's_barrier": 55, "by_ωB97M-V_it_runs": "from the separate reactants to saddle 1", "its_parts_by_ωB97M-V_kJ_per_mol": {"energy_in_a_vacuum": 49.8, "the_continuum": -85.2, "zero_point_energy": 14.3, "thermal_enthalpy": -1.1, "minus_T_times_entropy": 56.2}, "the_same_rise_by_the_structures'_B3LYP-D4_kJ_per_mol": 38.5}, "rates": [{"celsius": 25, "barrier_by_ωB97M-V_kJ_per_mol": 34.0, "log10_of_the_rate_per_second_with_1_mol_per_L_of_etchant_with_its_parts_together": {"ωB97M-V": 6.8, "PBE0-D3(BJ)": 5.8, "r²SCAN-D4": 7.1, "LC-ωPBE-D3(BJ)": 6.7, "ωB97M-V in C-PCM": 3.8}}, {"celsius": 80, "barrier_by_ωB97M-V_kJ_per_mol": 44.9, "log10_of_the_rate_per_second_with_1_mol_per_L_of_etchant_with_its_parts_together": {"ωB97M-V": 6.2, "PBE0-D3(BJ)": 5.9, "r²SCAN-D4": 6.4, "LC-ωPBE-D3(BJ)": 6.4, "ωB97M-V in C-PCM": 3.6}}, {"celsius": 160, "barrier_by_ωB97M-V_kJ_per_mol": 60.8, "log10_of_the_rate_per_second_with_1_mol_per_L_of_etchant_with_its_parts_together": {"ωB97M-V": 5.6, "PBE0-D3(BJ)": 5.3, "r²SCAN-D4": 5.8, "LC-ωPBE-D3(BJ)": 5.8, "ωB97M-V in C-PCM": 3.5}}], "net_reaction": {"about": "That bond's reaction with the neutral reagent, between separate molecules in the continuum with no explicit water, each at 1 mol/L but for water, which is pure. Against eight measured equilibria, ωB97M-V's net reactions are 28 kJ/mol (109%) too favourable for the four in which HF replaces a borate's OH, and 6 (47%) off on average for the rest. Against the NBS tables (Wagman et al., J. Phys. Chem. Ref. Data 11, Suppl. 2, 1982), ωB97M-V in SMD hydrates a lone HF 14 kJ/mol (43%) too weakly, and a water 4 kJ/mol (16%) too strongly, which by itself makes the side with HF too high.", "smiles": "C[Si](C)(C)N[SiH3] + F >> C[Si](C)(C)F + N[SiH3]", "free_energy_at_25_C_kJ_per_mol": {"ωB97M-V": -83.9, "PBE0-D3(BJ)": -78.3, "r²SCAN-D4": -87.9, "LC-ωPBE-D3(BJ)": -78.2, "CCSD(T)": -80.8, "ωB97M-V in C-PCM": -85.0}, "energy_without_thermal_terms_by_ωB97M-V_kJ_per_mol": -78.6}, "starts_in_the_search": 10828, "series": ["Si–NHSiH₃, with NH₂ or CH₃ on the centre, in which what changes is the number of CH₃ groups on the centre", "Si(CH₃)₃–NHSiH₃ with each etchant"], "structures_ang": {"the separate cluster": ["C 1.220 1.126 -1.463", "Si 0.318 -0.114 -0.391", "C 1.239 -1.742 -0.429", "C -1.441 -0.344 -0.982", "N 0.229 0.483 1.251", "Si -1.137 0.736 2.265", "H 2.236 1.312 -1.075", "H 1.318 0.758 -2.498", "H 0.686 2.090 -1.490", "H 1.328 -2.123 -1.461", "H 2.259 -1.625 -0.025", "H 0.721 -2.505 0.175", "H -1.993 -1.062 -0.353", "H -1.440 -0.737 -2.013", "H -1.998 0.608 -0.987", "H 1.128 0.674 1.697", "H -2.109 1.698 1.678", "H -1.903 -0.513 2.536", "H -0.661 1.278 3.564"], "the reactants' complex": ["C 1.499 -1.869 -0.016", "Si 1.158 -1.058 -1.648", "C 2.516 -1.298 -2.890", "C -0.528 -1.436 -2.317", "N 1.114 0.762 -1.281", "Si 2.641 1.688 -0.976", "F -0.901 2.210 -2.692", "O -0.595 1.115 0.800", "P -2.059 1.306 0.472", "O -2.369 2.040 -0.814", "O -2.781 2.123 1.625", "O -2.788 -0.102 0.387", "O -0.119 -0.182 3.093", "O -1.944 -1.939 2.073", "O -2.224 1.269 4.059", "H 2.456 -1.534 0.414", "H 1.552 -2.961 -0.154", "H 0.696 -1.653 0.706", "H 2.348 -0.683 -3.789", "H 3.506 -1.048 -2.474", "H 2.541 -2.356 -3.201", "H -0.718 -0.886 -3.253", "H -1.307 -1.165 -1.588", "H -0.613 -2.514 -2.528", "H 0.573 1.242 -2.028", "H 2.240 2.995 -0.420", "H 3.431 0.898 -0.013", "H 3.332 1.830 -2.271", "H -1.533 2.129 -1.874", "H 0.476 0.884 -0.437", "H -0.136 0.317 2.234", "H -2.578 1.812 2.563", "H 0.810 -0.288 3.345", "H -2.477 -0.801 1.045", "H -1.238 -1.452 2.562", "H -2.618 -2.149 2.737", "H -1.971 1.994 4.652", "H -1.394 0.760 3.899"], "saddle 1": ["C 1.351 -2.357 -2.220", "Si 0.193 -1.521 -1.034", "C 0.584 -1.687 0.780", "C -0.728 -0.034 -1.666", "N -1.271 -2.792 -1.136", "Si -2.846 -2.398 -0.303", "F 2.118 0.210 -0.816", "O -0.312 2.588 0.522", "P 1.118 2.823 1.148", "O 1.847 1.449 1.223", "O 1.832 3.731 0.079", "O 1.090 3.490 2.479", "O -0.607 2.212 4.231", "O -1.910 1.213 2.052", "O 2.233 2.438 -2.146", "H 0.880 -2.455 -3.212", "H 2.282 -1.784 -2.328", "H 1.602 -3.368 -1.859", "H 1.666 -1.593 0.944", "H 0.262 -2.669 1.162", "H 0.083 -0.907 1.371", "H -1.451 0.336 -0.922", "H -0.041 0.786 -1.904", "H -1.282 -0.304 -2.580", "H -1.461 -2.971 -2.133", "H -3.565 -1.479 -1.204", "H -3.569 -3.671 -0.114", "H -2.497 -1.765 0.981", "H 1.956 0.882 0.316", "H -0.918 -3.694 -0.782", "H -1.496 1.451 2.922", "H 1.980 3.286 -0.826", "H -0.091 1.578 4.752", "H 0.058 2.691 3.677", "H -1.810 0.252 1.966", "H -0.938 2.010 1.075", "H 2.190 1.520 -1.755", "H 1.469 2.500 -2.740"], "the products' complex": ["C -4.102 -1.262 -0.553", "Si -2.313 -0.790 -0.419", "C -1.728 0.212 -1.867", "C -1.216 -2.235 -0.025", "N 1.852 -0.802 -1.388", "Si 3.118 0.054 -2.367", "F -2.212 0.213 0.911", "O 1.069 0.884 0.585", "P 1.304 0.470 2.022", "O -0.094 -0.048 2.628", "O 2.349 -0.571 2.284", "O 1.679 1.736 2.911", "O 2.856 -2.559 0.540", "O 0.001 3.755 2.647", "O -0.459 3.051 0.067", "H -4.244 -1.941 -1.411", "H -4.738 -0.376 -0.712", "H -4.446 -1.784 0.354", "H -2.399 1.065 -2.054", "H -0.711 0.599 -1.703", "H -1.716 -0.419 -2.771", "H -1.134 -2.896 -0.904", "H -0.204 -1.905 0.252", "H -1.627 -2.824 0.810", "H 2.238 -1.597 -0.815", "H 4.137 0.487 -1.393", "H 3.643 -0.920 -3.341", "H 2.439 1.190 -3.018", "H 1.029 2.504 2.845", "H 1.440 -0.146 -0.659", "H 0.010 3.607 -0.573", "H -0.865 0.124 2.048", "H 2.655 -1.875 1.233", "H 0.110 2.245 0.179", "H -0.811 3.631 3.162", "H 1.076 -1.174 -1.950", "H -0.261 3.603 1.701", "H 2.274 -3.307 0.743"]}, "run_times": ["search by a learned potential (OrbMol-v2) plus a model of solvation (38 atoms): 1,425 s on 32 vCPUs (AMD EPYC).", "convergence of saddles, with the descents to their ends, by B3LYP-D4 in C-PCM water, in PySCF, 3 runs (38 atoms): 1,351 to 3,898 s each on 16 vCPUs (AMD EPYC, Intel Xeon).", "relaxation of the lowest candidates by B3LYP-D4 in C-PCM water, in PySCF, 2 runs (38 atoms): 867 to 1,217 s each on 16 vCPUs (AMD EPYC, Intel Xeon).", "vibrations by B3LYP-D4 in C-PCM water, in PySCF, 3 runs (38 atoms): 1,583 to 2,197 s each on 32 vCPUs (AMD EPYC).", "def2-TZVPD single points in PySCF, in four functionals in SMD water, and in ωB97M-V also in C-PCM and a vacuum, 4 runs (38 atoms): 1,275 to 1,491 s each on 8 vCPUs (AMD EPYC, Intel Xeon).", "search by a learned potential (OrbMol-v2) plus a model of solvation, 3 runs (14 to 19 atoms): 19 to 689 s each on 16 vCPUs (AMD EPYC, Intel Xeon).", "relaxation of the lowest candidates by B3LYP-D4 in C-PCM water, in PySCF, 4 runs (2 to 19 atoms): 12 to 205 s each on 4 vCPUs (AMD EPYC).", "vibrations by B3LYP-D4 in C-PCM water, in PySCF, 2 runs (19 atoms): 231 to 299 s each on 16 vCPUs (AMD EPYC).", "relaxation of the lowest candidates by B3LYP-D4 in C-PCM water, in PySCF (19 atoms): 320 s on 8 vCPUs (AMD EPYC).", "search by a learned potential (OrbMol-v2) plus a model of solvation, 2 runs (2 to 7 atoms): 11 to 22 s each on 4 vCPUs (AMD EPYC).", "vibrations by B3LYP-D4 in C-PCM water, in PySCF, 3 runs (2 to 14 atoms): 7 to 202 s each on 4 vCPUs (AMD EPYC).", "def2-TZVPD single points in PySCF, in four functionals in SMD water, and in ωB97M-V also in C-PCM and a vacuum, 5 runs (2 to 19 atoms): 11 to 360 s each on 4 vCPUs (AMD EPYC)."]}